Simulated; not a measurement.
{"formula": "K3Pa3PuSe8", "space_group": "R-3m", "property": "orbital make-up of the electronic states", "method": {"name": "r²SCAN+rVV10, with Löwdin's projections of the states", "program": "our DFT code", "known_error": "In our tests on 61 crystals, our DFT code and VASP agreed within 0.05 eV on a centre and 1 point on a share nine times in ten, but another choice of orbitals often changes a share by 10 to 60% of itself, and typically moves a centre by 0.1 eV, or by 0.3 for an early metal's d and 0.7 for a metal's p."}, "notes": ["Our DFT code projects the states on free atoms' orbitals, made orthogonal by Löwdin's method, and our own script averages over energy, so counts and shares are approximate.", "A shell's centre is the mean energy of the middle 80% of its filled states, over all its element's atoms, and its marks are the means around their 10% and 90% points. Its count includes its share of the bonds, so a formally empty shell has one too.", "Energies are from the Fermi level, and states are counted down to −12 eV, or −17 for K 3p, Pa 6d, Pu 6d and Se 4p. A shell may have gaps between its marks, so its centre is a mean and needn't be a level. Weight in a distant band can pull a mark far out, and the centre too.", "In reality the 5f states of Pa and Pu are much changed by spin–orbit coupling and by correlation, which are left out, so their figures are only a rough guide.", "Densities of states are of both spins, and are converged to about 5%, except beside narrow peaks and in dips. Those at the Fermi level are averaged over about 0.1 eV, so beside a steep edge they take in its tail.", "The empty d shell of K isn't projected on, though those of Ca, Sr and Ba are. So the other atoms' figures take in part of that weight, and can read up to about a fifth higher than they would beside one of those three.", "The rest of the states lies in shells that aren't named, such as most elements' outer s, or in no orbital, as between the atoms. Most metals' empty p shells aren't projected on, so their neighbours' counts and shares take in part of that weight.", "The d shells of Pa and Pu are wide enough to take in part of the neighbours' states, so their weight in the filled states and at the Fermi level can be too high.", "These states are calculated without spin–orbit coupling, which would split Se 4p.", "The remaining notes are on the crystal's structure and ground state.", "Few compounds of Pa have been made, so a missing competing phase is likelier than usual.", "A partly filled 5f shell has several states in r²SCAN, and a calculation can end in one that is up to 0.1 eV per atom above the lowest, with another gap and another ranking of the magnetic orders.", "The ground state's moments on protactinium and plutonium are the spins alone, without the orbital moments that spin–orbit coupling brings. The real moments on protactinium and plutonium, and their order, may be quite different, or they may vanish.", "r²SCAN puts the filled 5f levels of protactinium and plutonium too high and the empty ones too low, which can close a gap.", "r²SCAN+rVV10 can give a metal moments that are too large, or that the real one lacks, and can choose the wrong order."], "values": {"filled_shells": {"K 3p": {"electrons_per_atom": 6.0, "centre_eV": -15.14, "lower_mark_eV": -15.3, "upper_mark_eV": -14.9}, "Pa 6d": {"electrons_per_atom": 2.4, "centre_eV": null, "lower_mark_eV": null, "upper_mark_eV": -1.6}, "Pa 5f": {"electrons_per_atom": 1.8, "centre_eV": -1.03, "lower_mark_eV": -3.4, "upper_mark_eV": -0.1}, "Pu 6d": {"electrons_per_atom": 1.9, "centre_eV": null, "lower_mark_eV": null, "upper_mark_eV": -2.7}, "Pu 5f": {"electrons_per_atom": 5.5, "centre_eV": -0.93, "lower_mark_eV": -2.0, "upper_mark_eV": -0.4}, "Se 4p": {"electrons_per_atom": 4.6, "centre_eV": -3.57, "lower_mark_eV": -4.7, "upper_mark_eV": -2.7}}, "states_at_the_fermi_level_per_eV_per_atom": 0.52, "mean_states_per_eV_per_atom_in_ranges_from_the_fermi_level": {"−1.5 to 0 eV": 0.44, "−0.3 to 0 eV": 0.94, "0 to 0.3 eV": 0.46, "0 to 1.5 eV": 1.34}, "shares_at_the_fermi_level_percent": {"Pa 5f": 50, "Pa 6d": 21, "Pu 5f": 15, "Se 4p": 6, "Pu 6d": 3, "the rest": 4}, "states_at_the_fermi_level_per_eV_per_atom_of_its_element": {"Pa 6d": 0.56, "Pa 5f": 1.31, "Pu 6d": 0.27, "Pu 5f": 1.19, "Se 4p": 0.056}}, "structure": {"cell": {"a": 8.382, "c": 23.02}, "sites": [["K", "9d", 0.5, 0, 0.5], ["Pa", "9e", 0.5, 0, 0], ["Pu", "3a", 0, 0, 0], ["Se", "6c", 0, 0, 0.2621], ["Se", "18h", 0.1634, 0.8366, 0.5965]], "relaxed_in": "r²SCAN+rVV10", "starting_structure": "a calculated one from the Alexandria database"}, "ground_state": {"method": "r²SCAN+rVV10", "program": "our DFT code", "energy_above_hull_meV_per_atom": 53, "magnetic_order": "antiferromagnetic"}, "notes_on_the_results": {"notes": ["Part of Pa 6d lies far down, among the s bands, which pull its lower mark down to −13.1 eV, and can pull its centre too, which comes out at −4.80 eV, so neither is given as a value.", "Part of Pu 6d lies far down, among the s bands, which pull its lower mark down to −13.5 eV, and can pull its centre too, which comes out at −5.20 eV, so neither is given as a value.", "Within 1.5 eV of the Fermi level the density of states, per eV and atom and averaged over about 0.1 eV, is highest (3.09) at +1.40 eV. Unaveraged, it is under 0.002, as in a gap or a very light band, from about −1.01 to −0.56 eV.", "The remaining notes are on the crystal's structure and ground state.", "Spin–orbit coupling takes the ground state's density of states at the Fermi level from 0.52 to 0.67 per eV per atom."]}, "run_times": {"this_property": ["Our DFT code, r²SCAN+rVV10 single point with density of states (60 atoms, 5×5×5 k-mesh, 9×9×9 k-mesh for the density of states, spin-polarised): 13 min on 32 vCPUs (AMD EPYC)."]}}